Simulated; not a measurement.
{"material": "Si₀.₆₂₅Ge₀.₃₇₅/Si₀.₃₄₃₇₅Ge₀.₆₅₆₂₅ on Ge(001)", "family": "junctions of silicon, germanium and tin", "design": {"substrate": "Ge", "face": "001", "first": "Si0.625Ge0.375", "second": "Si0.34375Ge0.65625"}, "junction": "Si₀.₆₂₅Ge₀.₃₇₅/Si₀.₃₄₃₇₅Ge₀.₆₅₆₂₅ on Ge(001)", "substrate": "Ge", "face": "001", "method": "VASP. Each layer is strained to the substrate's lattice and relaxed in r²SCAN+rVV10. Its band edges are HSE06's, plus the shift that spin–orbit coupling gives the valence edge in r²SCAN. A superlattice of the two, relaxed in r²SCAN, lines them up. An alloy's conduction edge is the centre of its lowest unfolded valley. Its valence edge comes from the centre of its cell's three top levels, split again by the standard three-band formula, with its parents' calculated splitting under this strain and the cell's own strength of spin–orbit coupling.", "check_against_measurements": {"summary": "Against 19 measured junctions on (001), the barrier for holes missed by 0.10 eV on average, which passed narrowly. Most were measured by only one laboratory each, 17 have pure silicon as one side, and only three differ in tin, by up to 10%. The four barriers for electrons all join silicon to alloys with at most 35% germanium, so those in germanium-rich or tin alloys are unchecked, as are junctions of germanium with its tin alloys, the (110) face and the gaps.", "properties": {"barrier for holes": {"bar": "met", "least_change_taken_as_resolved": "0.2 eV"}, "barrier for electrons": {"bar": "missed, with only four measured junctions against the six needed, though those were 0.05 eV off on average", "least_change_taken_as_resolved": "0.2 eV"}}}, "limits": "The atoms are at rest and the interfaces abrupt. Each layer is taken as coherent and uniform, whether or not it could be grown so. This method's gaps are mostly too small, by up to about 0.3 eV in cubic III–V compounds, 0.5 in cubic II–VI ones and 0.9 in ZnO, so it can close a narrow gap that is really open. Against the centre of the top levels in cells of 256 atoms, in r²SCAN without spin–orbit coupling, an alloy's valence edge was mostly within 0.04 eV, but up to 0.12 too low in alloys of very unlike anions, whose highest, partly localised level lay up to 0.18 above it. The small cell also mixes the valleys, so the conduction edge can lie 0.3 eV above the cell's lowest level, and is then uncertain by about 0.1.", "definition": "A barrier is the step in energy that a carrier meets in passing from the first layer into the second, as the mean of the superlattice's two interfaces. For electrons it is the second layer's conduction edge less the first's, and for holes the first layer's valence edge less the second's.", "barriers_eV": {"HSE06": {"electrons": 0.278, "holes": -0.12}, "HSE06 with spin–orbit coupling": {"electrons": 0.278, "holes": -0.143}}, "alignment_as_calculated": "of type II, with electrons in the first layer and holes in the second, whose edges lie 0.46 eV apart, though its smaller barrier is near enough to zero for the method's error to change the type", "first_layer": {"material": "Si0.625Ge0.375", "cell": "one special quasirandom structure of 32 atoms", "unstrained_a_by_Vegards_law_A": 5.514, "mean_strain_in_plane_percent": 2.47, "strain_along_growth_axis_percent": -2.09, "mean_tensile_stress_in_plane_GPa": 4.1, "mean_bond_lengths_A": {"Ge–Ge": 2.461, "Si–Ge": 2.419, "Si–Si": 2.384}, "band_gap_eV": {"HSE06": 0.614, "HSE06 with spin–orbit coupling": 0.602}, "HSE06_valleys_above_conduction_edge_eV": {"Δ": [0.44, 0.43, 0.0], "X": [0.53, 0.51, 0.18], "L": [0.66, 0.67, 0.66, 0.66], "Γ": [1.73]}, "splitting_of_top_two_valence_bands_from_its_parents_under_this_strain_eV": 0.281, "small_cells_own_highest_level_above_the_valence_edge_eV": -0.002, "structure_before_relaxing": {"cell_A": [[7.99, 0.0, 0.0], [0.0, 7.99, 0.0], [0.0, 0.0, 10.778]], "symbols": ["Si", "Si", "Si", "Si", "Si", "Si", "Si", "Ge", "Si", "Si", "Si", "Si", "Si", "Si", "Ge", "Ge", "Ge", "Si", "Si", "Si", "Ge", "Si", "Ge", "Ge", "Ge", "Ge", "Ge", "Si", "Ge", "Ge", "Si", "Si"], "positions_A": [[0.0, 0.0, 0.674], [1.998, 0.0, 2.021], [1.998, 1.998, 3.368], [0.0, 1.998, 4.716], [0.0, 0.0, 6.063], [1.998, 0.0, 7.41], [1.998, 1.998, 8.757], [0.0, 1.998, 10.105], [0.0, 3.995, 0.674], [1.998, 3.995, 2.021], [1.998, 5.993, 3.368], [0.0, 5.993, 4.716], [0.0, 3.995, 6.063], [1.998, 3.995, 7.41], [1.998, 5.993, 8.757], [0.0, 5.993, 10.105], [3.995, 0.0, 0.674], [5.993, 0.0, 2.021], [5.993, 1.998, 3.368], [3.995, 1.998, 4.716], [3.995, 0.0, 6.063], [5.993, 0.0, 7.41], [5.993, 1.998, 8.757], [3.995, 1.998, 10.105], [3.995, 3.995, 0.674], [5.993, 3.995, 2.021], [5.993, 5.993, 3.368], [3.995, 5.993, 4.716], [3.995, 3.995, 6.063], [5.993, 3.995, 7.41], [5.993, 5.993, 8.757], [3.995, 5.993, 10.105]]}, "structure_after_relaxing": {"cell_A": [[7.99, 0.0, 0.0], [0.0, 7.99, 0.0], [0.0, 0.0, 10.797]], "symbols": ["Si", "Si", "Si", "Si", "Si", "Si", "Si", "Ge", "Si", "Si", "Si", "Si", "Si", "Si", "Ge", "Ge", "Ge", "Si", "Si", "Si", "Ge", "Si", "Ge", "Ge", "Ge", "Ge", "Ge", "Si", "Ge", "Ge", "Si", "Si"], "positions_A": [[0.008, 0.004, 0.729], [1.972, -0.007, 2.062], [1.987, 1.993, 3.374], [0.004, 1.99, 4.73], [0.008, -0.002, 6.07], [1.971, 0.024, 7.406], [1.982, 1.993, 8.725], [0.039, 1.991, 10.151], [0.029, 3.993, 0.702], [1.972, 4.003, 2.059], [1.983, 5.997, 3.38], [0.038, 5.998, 4.751], [0.028, 3.995, 6.043], [1.971, 3.97, 7.405], [2.008, 5.997, 8.746], [-0.019, 6.001, 10.157], [3.988, -0.022, 0.706], [6.019, 0.025, 2.043], [6.003, 1.972, 3.4], [3.991, 1.988, 4.676], [3.986, 0.003, 6.061], [6.018, -0.029, 7.402], [6.009, 1.972, 8.751], [3.959, 1.99, 10.093], [3.966, 4.019, 0.676], [6.019, 3.968, 2.04], [6.008, 6.018, 3.408], [3.959, 6.0, 4.698], [3.964, 3.99, 6.032], [6.018, 4.026, 7.401], [5.982, 6.019, 8.773], [4.012, 6.002, 10.101]]}}, "second_layer": {"material": "Si0.34375Ge0.65625", "cell": "one special quasirandom structure of 32 atoms", "unstrained_a_by_Vegards_law_A": 5.575, "mean_strain_in_plane_percent": 1.35, "strain_along_growth_axis_percent": -1.18, "mean_tensile_stress_in_plane_GPa": 2.2, "mean_bond_lengths_A": {"Ge–Ge": 2.452, "Si–Ge": 2.415, "Si–Si": 2.376}, "band_gap_eV": {"HSE06": 0.772, "HSE06 with spin–orbit coupling": 0.737}, "HSE06_valleys_above_conduction_edge_eV": {"Δ": [0.27, 0.26, 0.0], "X": [0.38, 0.38, 0.14], "L": [0.29, 0.27, 0.27, 0.29], "Γ": [0.93]}, "splitting_of_top_two_valence_bands_from_its_parents_under_this_strain_eV": 0.14, "small_cells_own_highest_level_above_the_valence_edge_eV": -0.0, "structure_before_relaxing": {"cell_A": [[7.99, 0.0, 0.0], [0.0, 7.99, 0.0], [0.0, 0.0, 11.011]], "symbols": ["Ge", "Ge", "Ge", "Si", "Si", "Ge", "Ge", "Ge", "Ge", "Ge", "Si", "Ge", "Si", "Si", "Si", "Ge", "Ge", "Ge", "Ge", "Ge", "Si", "Si", "Ge", "Ge", "Ge", "Si", "Si", "Ge", "Ge", "Ge", "Si", "Ge"], "positions_A": [[0.0, 0.0, 0.688], [1.998, 0.0, 2.065], [1.998, 1.998, 3.441], [0.0, 1.998, 4.817], [0.0, 0.0, 6.194], [1.998, 0.0, 7.57], [1.998, 1.998, 8.946], [0.0, 1.998, 10.323], [0.0, 3.995, 0.688], [1.998, 3.995, 2.065], [1.998, 5.993, 3.441], [0.0, 5.993, 4.817], [0.0, 3.995, 6.194], [1.998, 3.995, 7.57], [1.998, 5.993, 8.946], [0.0, 5.993, 10.323], [3.995, 0.0, 0.688], [5.993, 0.0, 2.065], [5.993, 1.998, 3.441], [3.995, 1.998, 4.817], [3.995, 0.0, 6.194], [5.993, 0.0, 7.57], [5.993, 1.998, 8.946], [3.995, 1.998, 10.323], [3.995, 3.995, 0.688], [5.993, 3.995, 2.065], [5.993, 5.993, 3.441], [3.995, 5.993, 4.817], [3.995, 3.995, 6.194], [5.993, 3.995, 7.57], [5.993, 5.993, 8.946], [3.995, 5.993, 10.323]]}, "structure_after_relaxing": {"cell_A": [[7.99, 0.0, 0.0], [0.0, 7.99, 0.0], [0.0, 0.0, 11.018]], "symbols": ["Ge", "Ge", "Ge", "Si", "Si", "Ge", "Ge", "Ge", "Ge", "Ge", "Si", "Ge", "Si", "Si", "Si", "Ge", "Ge", "Ge", "Ge", "Ge", "Si", "Si", "Ge", "Ge", "Ge", "Si", "Si", "Ge", "Ge", "Ge", "Si", "Ge"], "positions_A": [[0.004, -0.017, 0.681], [1.989, -0.03, 2.094], [1.968, 1.989, 3.489], [-0.003, 2.0, 4.881], [-0.028, 0.01, 6.192], [1.994, -0.026, 7.542], [1.993, 2.025, 8.922], [-0.005, 1.999, 10.332], [-0.031, 4.015, 0.706], [1.994, 4.023, 2.1], [1.993, 5.999, 3.468], [-0.003, 5.989, 4.826], [0.025, 3.984, 6.198], [1.967, 4.021, 7.563], [1.989, 5.968, 8.911], [-0.005, 5.992, 10.27], [3.991, -0.014, 0.687], [6.001, -0.028, 2.093], [6.024, 2.025, 3.468], [4.0, 1.974, 4.861], [4.024, -0.016, 6.212], [5.997, -0.027, 7.54], [5.996, 1.967, 8.914], [3.999, 2.003, 10.327], [4.026, 4.01, 0.712], [5.997, 4.023, 2.1], [5.998, 5.968, 3.447], [4.0, 6.016, 4.803], [3.968, 4.011, 6.219], [6.023, 4.021, 7.562], [6.0, 6.02, 8.905], [3.999, 5.988, 10.265]]}}, "superlattice_before_relaxing": {"cell_A": [[7.99, 0.0, 0.0], [0.0, 7.99, 0.0], [0.0, 0.0, 32.723]], "symbols": ["Si", "Si", "Si", "Si", "Si", "Si", "Si", "Ge", "Si", "Si", "Si", "Si", "Si", "Si", "Ge", "Ge", "Ge", "Si", "Si", "Si", "Ge", "Si", "Ge", "Ge", "Ge", "Ge", "Ge", "Si", "Ge", "Ge", "Si", "Si", "Si", "Si", "Si", "Si", "Si", "Si", "Si", "Si", "Ge", "Si", "Si", "Si", "Ge", "Ge", "Ge", "Si", "Ge", "Ge", "Ge", "Si", "Si", "Ge", "Ge", "Ge", "Ge", "Ge", "Si", "Ge", "Si", "Si", "Si", "Ge", "Ge", "Ge", "Ge", "Ge", "Si", "Si", "Ge", "Ge", "Ge", "Si", "Si", "Ge", "Ge", "Ge", "Si", "Ge", "Ge", "Ge", "Ge", "Si", "Ge", "Ge", "Si", "Ge", "Ge", "Ge", "Ge", "Ge", "Ge", "Si", "Si", "Ge"], "positions_A": [[0.008, 0.004, 0.729], [1.972, 7.983, 2.062], [1.987, 1.993, 3.374], [0.004, 1.99, 4.73], [0.008, 7.988, 6.07], [1.971, 0.024, 7.406], [1.982, 1.993, 8.725], [0.039, 1.991, 10.151], [0.029, 3.993, 0.702], [1.972, 4.003, 2.059], [1.983, 5.997, 3.38], [0.038, 5.998, 4.751], [0.028, 3.995, 6.043], [1.971, 3.97, 7.405], [2.008, 5.997, 8.746], [7.971, 6.001, 10.157], [3.988, 7.968, 0.706], [6.019, 0.025, 2.043], [6.003, 1.972, 3.4], [3.991, 1.988, 4.676], [3.986, 0.003, 6.061], [6.018, 7.962, 7.402], [6.009, 1.972, 8.751], [3.959, 1.99, 10.093], [3.966, 4.019, 0.676], [6.019, 3.968, 2.04], [6.008, 6.018, 3.408], [3.959, 6.0, 4.698], [3.964, 3.99, 6.032], [6.018, 4.026, 7.401], [5.982, 6.019, 8.773], [4.012, 6.002, 10.101], [0.008, 0.004, 11.526], [1.972, 7.983, 12.859], [1.987, 1.993, 14.171], [0.004, 1.99, 15.527], [0.029, 3.993, 11.499], [1.972, 4.003, 12.856], [1.983, 5.997, 14.177], [0.038, 5.998, 15.548], [3.988, 7.968, 11.503], [6.019, 0.025, 12.84], [6.003, 1.972, 14.197], [3.991, 1.988, 15.473], [3.966, 4.019, 11.473], [6.019, 3.968, 12.837], [6.008, 6.018, 14.205], [3.959, 6.0, 15.495], [0.004, 7.973, 16.877], [1.989, 7.961, 18.289], [1.968, 1.989, 19.685], [7.987, 2.0, 21.076], [7.962, 0.01, 22.387], [1.994, 7.964, 23.737], [1.993, 2.025, 25.117], [7.985, 1.999, 26.528], [7.959, 4.015, 16.902], [1.994, 4.023, 18.296], [1.993, 5.999, 19.663], [7.987, 5.989, 21.022], [0.025, 3.984, 22.393], [1.967, 4.021, 23.758], [1.989, 5.968, 25.107], [7.986, 5.992, 26.465], [3.991, 7.977, 16.883], [6.001, 7.962, 18.288], [6.024, 2.025, 19.664], [4.0, 1.974, 21.056], [4.024, 7.974, 22.407], [5.997, 7.963, 23.736], [5.996, 1.967, 25.11], [3.999, 2.003, 26.522], [4.026, 4.01, 16.907], [5.997, 4.023, 18.296], [5.998, 5.968, 19.642], [4.0, 6.016, 20.998], [3.968, 4.011, 22.414], [6.023, 4.021, 23.757], [6.0, 6.02, 25.1], [3.999, 5.988, 26.46], [0.004, 7.973, 27.895], [1.989, 7.961, 29.307], [1.968, 1.989, 30.703], [7.987, 2.0, 32.094], [7.959, 4.015, 27.92], [1.994, 4.023, 29.314], [1.993, 5.999, 30.681], [7.987, 5.989, 32.04], [3.991, 7.977, 27.901], [6.001, 7.962, 29.307], [6.024, 2.025, 30.682], [4.0, 1.974, 32.074], [4.026, 4.01, 27.925], [5.997, 4.023, 29.314], [5.998, 5.968, 30.66], [4.0, 6.016, 32.017]]}, "superlattice_after_relaxing": {"cell_A": [[7.99, 0.0, 0.0], [0.0, 7.99, 0.0], [0.0, 0.0, 32.723]], "symbols": ["Si", "Si", "Si", "Si", "Si", "Si", "Si", "Ge", "Si", "Si", "Si", "Si", "Si", "Si", "Ge", "Ge", "Ge", "Si", "Si", "Si", "Ge", "Si", "Ge", "Ge", "Ge", "Ge", "Ge", "Si", "Ge", "Ge", "Si", "Si", "Si", "Si", "Si", "Si", "Si", "Si", "Si", "Si", "Ge", "Si", "Si", "Si", "Ge", "Ge", "Ge", "Si", "Ge", "Ge", "Ge", "Si", "Si", "Ge", "Ge", "Ge", "Ge", "Ge", "Si", "Ge", "Si", "Si", "Si", "Ge", "Ge", "Ge", "Ge", "Ge", "Si", "Si", "Ge", "Ge", "Ge", "Si", "Si", "Ge", "Ge", "Ge", "Si", "Ge", "Ge", "Ge", "Ge", "Si", "Ge", "Ge", "Si", "Ge", "Ge", "Ge", "Ge", "Ge", "Ge", "Si", "Si", "Ge"], "positions_A": [[-0.003, 0.024, 0.698], [1.959, 7.994, 2.053], [1.978, 1.988, 3.388], [0.003, 1.987, 4.748], [0.008, 7.986, 6.081], [1.972, 0.024, 7.412], [1.982, 1.992, 8.727], [0.043, 1.989, 10.161], [0.03, 3.97, 0.69], [1.958, 3.991, 2.075], [1.973, 6.001, 3.374], [0.041, 6.0, 4.762], [0.031, 3.996, 6.052], [1.972, 3.971, 7.41], [2.009, 5.998, 8.753], [7.973, 6.004, 10.17], [3.999, 7.987, 0.734], [6.032, 0.024, 2.053], [6.011, 1.97, 3.411], [3.992, 1.986, 4.678], [3.986, 0.001, 6.063], [6.017, 7.959, 7.408], [6.011, 1.97, 8.758], [3.956, 1.988, 10.094], [3.963, 3.998, 0.725], [6.031, 3.968, 2.055], [6.017, 6.019, 3.418], [3.956, 6.001, 4.692], [3.963, 3.991, 6.033], [6.019, 4.028, 7.407], [5.983, 6.021, 8.783], [4.012, 6.004, 10.105], [0.013, 0.005, 11.546], [1.979, 7.983, 12.885], [1.998, 2.007, 14.184], [0.002, 2.003, 15.505], [0.031, 3.993, 11.509], [1.981, 4.004, 12.859], [1.995, 5.985, 14.198], [0.024, 5.988, 15.524], [3.984, 7.969, 11.508], [6.012, 0.029, 12.843], [5.993, 1.974, 14.202], [3.994, 2.0, 15.507], [3.966, 4.019, 11.469], [6.013, 3.966, 12.837], [5.998, 6.018, 14.197], [3.973, 5.991, 15.526], [0.009, 7.991, 16.853], [1.987, 7.975, 18.285], [1.967, 1.988, 19.695], [7.983, 2.001, 21.076], [7.96, 0.007, 22.378], [1.994, 7.962, 23.727], [1.993, 2.025, 25.11], [7.984, 1.997, 26.522], [7.969, 3.996, 16.886], [1.995, 4.009, 18.297], [1.993, 6.001, 19.645], [7.986, 5.988, 21.005], [0.024, 3.987, 22.386], [1.967, 4.024, 23.75], [1.989, 5.968, 25.099], [7.984, 5.995, 26.455], [3.987, 7.995, 16.87], [6.004, 7.971, 18.273], [6.025, 2.026, 19.658], [4.004, 1.974, 21.054], [4.026, 7.971, 22.398], [5.996, 7.961, 23.727], [5.995, 1.966, 25.101], [3.999, 2.003, 26.52], [4.018, 3.992, 16.89], [5.997, 4.014, 18.277], [5.999, 5.966, 19.617], [4.001, 6.017, 20.981], [3.969, 4.014, 22.406], [6.023, 4.024, 23.751], [5.999, 6.022, 25.093], [3.999, 5.988, 26.454], [0.003, 7.97, 27.893], [1.989, 7.955, 29.307], [1.963, 1.994, 30.686], [7.994, 1.999, 32.087], [7.955, 4.018, 27.909], [1.988, 4.028, 29.302], [1.989, 5.994, 30.687], [7.99, 5.99, 32.061], [3.991, 7.974, 27.9], [6.0, 7.959, 29.31], [6.027, 2.026, 30.68], [3.991, 1.999, 32.052], [4.029, 4.013, 27.924], [6.001, 4.027, 29.315], [6.001, 5.967, 30.673], [3.996, 5.991, 32.022]]}, "run_times": ["r²SCAN+rVV10 relaxation of a strained layer in VASP, 2 runs (32 atoms): 1,120 to 1,752 s each on 16 vCPUs (AMD EPYC, Intel Xeon).", "r²SCAN and HSE06 levels of a strained layer in VASP, 2 runs (32 atoms): 1,381 to 2,561 s each on 16 vCPUs (AMD EPYC).", "r²SCAN levels of a strained layer, without and with spin–orbit coupling, in VASP, 2 runs (32 atoms): 457 to 534 s each on 16 vCPUs (AMD EPYC, Intel Xeon).", "r²SCAN relaxation of the superlattice in VASP (96 atoms): 533 s on 60 vCPUs (Intel Xeon)."]}